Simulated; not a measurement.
{"formula": "Re2Al", "space_group": "I4/mmm", "property": "relaxed structure and ground state", "method": {"name": "r²SCAN+rVV10", "program": "dft", "spin_orbit_shift_from": {"band gap": "r²SCAN+rVV10+SOC", "formation energy": "r²SCAN+rVV10+SOC"}, "in_general": "The crystal is relaxed with density functional theory in a plane-wave PAW code, using r²SCAN+rVV10, with spin. That is r²SCAN, a meta-GGA functional, with the nonlocal rVV10 term for dispersion forces. DFT starts from a learned potential's guess (PET-MAD or PET-OMat) where that lies near the starting structure, and from the starting structure too where the guess goes far. A few collinear magnetic orders are tried wherever a moment survives, and the relaxation keeps the starting symmetry unless such an order lowers it. All this is at 0 K, for perfectly ordered crystals, without zero-point energy, spin–orbit coupling or a Hubbard U."}, "values": {"volume_Å3_per_atom": 14.1, "density_g_per_cm3": 15.68, "formation_energy_eV_per_atom": -0.291, "cohesive_energy_eV_per_atom": 6.87, "band_gap_eV": 0.0, "formation_energy_with_spin_orbit_eV_per_atom": -0.253, "band_gap_with_spin_orbit_eV": 0.0, "magnetic_order": "none"}, "structure": {"cell": {"a": 2.978, "c": 9.541}, "sites": [["Re", "4e", 0, 0, 0.3309], ["Al", "2a", 0, 0, 0]], "relaxed_in": "r²SCAN+rVV10", "starting_structure": "a calculated one from the Materials Project", "before_relaxation": {"space_group": "I4/mmm", "cell": {"a": 2.994, "c": 9.54}, "sites": [["Re", "4e", 0, 0, 0.331], ["Al", "2a", 0, 0, 0]]}}, "notes_on_the_results": {"notes": ["Relaxed Re₂Al: space group I4/mmm, 3 atoms in the primitive cell, 14.10 Å³ per atom, 15.68 g/cm³", "Neighbours: Re has 9 Re (4 at 2.61, 4 at 2.98 and 1 at 3.23 Å) and 4 Al at 2.65 Å [1 more Al at 3.16 Å]. Al has 8 Re at 2.65 Å and 4 Al at 2.98 Å.", "Formation energy: −0.291 eV per atom, from hcp Re (space group P6_3/mmc) and fcc Al (space group Fm-3m).", "Magnetism: no moments. No lower state came from starting with parallel spins.", "Band gap (r²SCAN+rVV10): none, so it is a metal. The density of states at the Fermi level, averaged over about 0.1 eV, is 0.45 per eV per atom.", "In r²SCAN+rVV10 it is a metal with spin–orbit coupling and without it. The coupling raises the density of states at the Fermi level by 0.01 per eV per atom, to 0.46.", "In r²SCAN+rVV10 the coupling raises the formation energy by 0.038 eV per atom, to −0.253."]}, "run_times": {"this_calculation": ["r²SCAN+rVV10 single point, 4 runs (3 atoms): from 6 s (243 k-points, spin-polarised) to 9 s (800 k-points, spin-polarised, light settings) on 4 vCPUs (Intel Xeon), summing to 29 s.", "r²SCAN+rVV10 relaxation (3 atoms, 972 k-points, 6 steps): 6 s on 4 vCPUs (Intel Xeon).", "r²SCAN+rVV10 relaxation (3 atoms, 6,561 k-points, 5 steps): 19 s on 16 vCPUs (Intel Xeon).", "r²SCAN+rVV10 single point with band energies (3 atoms, 1,125 k-points, bands at 544 k-points): 10 s on 4 vCPUs (Intel Xeon).", "r²SCAN+rVV10 single point with density of states (3 atoms, 4,000 k-points): 11 s on 4 vCPUs (Intel Xeon).", "r²SCAN+rVV10+SOC single point with density of states (3 atoms, 4,000 k-points): 48 s on 16 vCPUs (Intel Xeon).", "Together these used 22 vCPU-minutes."]}}